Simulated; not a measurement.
{"formula": "C19H16N2O2", "space_group": "P-1", "property": "electric field gradients and quadrupole couplings", "method": {"name": "r²SCAN+rVV10", "program": "dft", "known_error": "In our tests on 74 crystals, 83 quadrupole couplings of various elements lay typically 10% from the measured ones, and within 25% four times in five, though small ones can be far off."}, "notes": ["The gradients are for atoms at rest. Vzz is the tensor's principal value of largest size. A coupling is the size of eQVzz/h, for the isotope's tabulated quadrupole moment Q (Stone, IAEA, INDC(NDS)-0833, 2021). A site's number counts its element's sites in the structure's order.", "Our tests had no ²H, and no ¹⁴N in a molecule. Where water or a CH₃, NH₃ or NH₄ group turns, a measured coupling is an average, and can be far smaller.", "The remaining notes are on the crystal's structure and ground state.", "In a crystal of molecules, the gap in r²SCAN+rVV10 was typically 35 to 45% narrower than by G₀W₀ in our tests."], "caution": "Some of these results are doubtful; see the notes after them.", "structure": {"cell": {"a": 8.942, "b": 9.428, "c": 9.214, "alpha": 91.77, "beta": 102.8, "gamma": 105.87}, "sites": [["C", "2i", 0.0302, 0.0023, 0.2121], ["C", "2i", 0.0629, 0.8805, 0.153], ["C", "2i", 0.1201, 0.6845, 0.4734], ["C", "2i", 0.1442, 0.5859, 0.2433], ["C", "2i", 0.1468, 0.1389, 0.2432], ["C", "2i", 0.1944, 0.8266, 0.5735], ["C", "2i", 0.2106, 0.6225, 0.1092], ["C", "2i", 0.2114, 0.8933, 0.1213], ["C", "2i", 0.2376, 0.5097, 0.0297], ["C", "2i", 0.2459, 0.7642, 0.0572], ["C", "2i", 0.2949, 0.1525, 0.2118], ["C", "2i", 0.3048, 0.5425, 0.9071], ["C", "2i", 0.3268, 0.0312, 0.149], ["C", "2i", 0.3377, 0.4301, 0.8141], ["C", "2i", 0.3404, 0.2917, 0.8629], ["C", "2i", 0.3661, 0.4599, 0.673], ["C", "2i", 0.3704, 0.186, 0.7739], ["C", "2i", 0.3943, 0.3536, 0.5838], ["C", "2i", 0.397, 0.2163, 0.6336], ["H", "2i", 0.0285, 0.2257, 0.87], ["H", "2i", -0.0074, 0.6673, 0.4239], ["H", "2i", 0.0865, 1.0096, 0.7662], ["H", "2i", 0.1215, 0.2343, 0.2901], ["H", "2i", 0.1331, 0.5878, 0.531], ["H", "2i", 0.1439, 0.8187, 0.6712], ["H", "2i", 0.1721, 0.9203, 0.5148], ["H", "2i", 0.2077, 0.3989, 0.065], ["H", "2i", 0.3234, 0.8454, 0.6141], ["H", "2i", 0.322, 0.2655, 0.9723], ["H", "2i", 0.3641, 0.5668, 0.6344], ["H", "2i", 0.3725, 0.0798, 0.8153], ["H", "2i", 0.3879, 0.2578, 0.2348], ["H", "2i", 0.4129, 0.3775, 0.4739], ["H", "2i", 0.4418, 0.0437, 0.1227], ["H", "2i", 0.4199, 0.1342, 0.5634], ["O", "2i", 0.049, 0.4679, 0.2497], ["O", "2i", 0.2013, 0.6959, 0.3519], ["N", "2i", 0.3127, 0.7887, 0.9402], ["N", "2i", 0.3442, 0.6815, 0.8687]], "relaxed_in": "r²SCAN+rVV10", "starting_structure": "a measured one from the Crystallography Open Database"}, "values": {"sites": {"C1": {"Vzz_1e21_V_per_m2": 3.06, "asymmetry": 0.05}, "C2": {"Vzz_1e21_V_per_m2": 2.72, "asymmetry": 0.28}, "C3": {"Vzz_1e21_V_per_m2": 5.17, "asymmetry": 0.06}, "C4": {"Vzz_1e21_V_per_m2": 3.14, "asymmetry": 0.9}, "C5": {"Vzz_1e21_V_per_m2": 3.19, "asymmetry": 0.06}, "C6": {"Vzz_1e21_V_per_m2": 0.78, "asymmetry": 0.24}, "C7": {"Vzz_1e21_V_per_m2": 2.61, "asymmetry": 0.56}, "C8": {"Vzz_1e21_V_per_m2": 2.27, "asymmetry": 0.66}, "C9": {"Vzz_1e21_V_per_m2": 3.56, "asymmetry": 0.05}, "C10": {"Vzz_1e21_V_per_m2": 2.83, "asymmetry": 0.4}, "C11": {"Vzz_1e21_V_per_m2": 2.94, "asymmetry": 0.15}, "C12": {"Vzz_1e21_V_per_m2": 2.73, "asymmetry": 0.39}, "C13": {"Vzz_1e21_V_per_m2": 3.1, "asymmetry": 0.13}, "C14": {"Vzz_1e21_V_per_m2": 2.41, "asymmetry": 0.56}, "C15": {"Vzz_1e21_V_per_m2": 3.01, "asymmetry": 0.12}, "C16": {"Vzz_1e21_V_per_m2": 3.01, "asymmetry": 0.14}, "C17": {"Vzz_1e21_V_per_m2": 3.11, "asymmetry": 0.06}, "C18": {"Vzz_1e21_V_per_m2": 3.03, "asymmetry": 0.13}, "C19": {"Vzz_1e21_V_per_m2": 3.25, "asymmetry": 0.09}, "H1": {"Vzz_1e21_V_per_m2": 2.89, "asymmetry": 0.06, "isotope": "2H", "quadrupole_coupling_size_MHz": 0.2, "highest_NQR_line_MHz": 0.153}, "H2": {"Vzz_1e21_V_per_m2": 2.65, "asymmetry": 0.08, "isotope": "2H", "quadrupole_coupling_size_MHz": 0.183, "highest_NQR_line_MHz": 0.141}, "H3": {"Vzz_1e21_V_per_m2": 2.9, "asymmetry": 0.07, "isotope": "2H", "quadrupole_coupling_size_MHz": 0.2, "highest_NQR_line_MHz": 0.154}, "H4": {"Vzz_1e21_V_per_m2": 2.82, "asymmetry": 0.07, "isotope": "2H", "quadrupole_coupling_size_MHz": 0.195, "highest_NQR_line_MHz": 0.15}, "H5": {"Vzz_1e21_V_per_m2": 2.72, "asymmetry": 0.06, "isotope": "2H", "quadrupole_coupling_size_MHz": 0.188, "highest_NQR_line_MHz": 0.144}, "H6": {"Vzz_1e21_V_per_m2": 2.83, "asymmetry": 0.03, "isotope": "2H", "quadrupole_coupling_size_MHz": 0.196, "highest_NQR_line_MHz": 0.148}, "H7": {"Vzz_1e21_V_per_m2": 2.78, "asymmetry": 0.03, "isotope": "2H", "quadrupole_coupling_size_MHz": 0.192, "highest_NQR_line_MHz": 0.146}, "H8": {"Vzz_1e21_V_per_m2": 2.8, "asymmetry": 0.05, "isotope": "2H", "quadrupole_coupling_size_MHz": 0.194, "highest_NQR_line_MHz": 0.148}, "H9": {"Vzz_1e21_V_per_m2": 2.8, "asymmetry": 0.04, "isotope": "2H", "quadrupole_coupling_size_MHz": 0.193, "highest_NQR_line_MHz": 0.147}, "H10": {"Vzz_1e21_V_per_m2": 2.86, "asymmetry": 0.07, "isotope": "2H", "quadrupole_coupling_size_MHz": 0.198, "highest_NQR_line_MHz": 0.152}, "H11": {"Vzz_1e21_V_per_m2": 2.88, "asymmetry": 0.04, "isotope": "2H", "quadrupole_coupling_size_MHz": 0.199, "highest_NQR_line_MHz": 0.151}, "H12": {"Vzz_1e21_V_per_m2": 2.8, "asymmetry": 0.05, "isotope": "2H", "quadrupole_coupling_size_MHz": 0.193, "highest_NQR_line_MHz": 0.147}, "H13": {"Vzz_1e21_V_per_m2": 2.85, "asymmetry": 0.04, "isotope": "2H", "quadrupole_coupling_size_MHz": 0.197, "highest_NQR_line_MHz": 0.149}, "H14": {"Vzz_1e21_V_per_m2": 2.91, "asymmetry": 0.05, "isotope": "2H", "quadrupole_coupling_size_MHz": 0.201, "highest_NQR_line_MHz": 0.153}, "H15": {"Vzz_1e21_V_per_m2": 2.8, "asymmetry": 0.05, "isotope": "2H", "quadrupole_coupling_size_MHz": 0.193, "highest_NQR_line_MHz": 0.148}, "H16": {"Vzz_1e21_V_per_m2": 2.89, "asymmetry": 0.06, "isotope": "2H", "quadrupole_coupling_size_MHz": 0.199, "highest_NQR_line_MHz": 0.152}, "O1": {"Vzz_1e21_V_per_m2": -15.1, "asymmetry": 0.05, "isotope": "17O", "quadrupole_coupling_size_MHz": 9.36, "highest_NQR_line_MHz": 2.81}, "O2": {"Vzz_1e21_V_per_m2": 15.1, "asymmetry": 0.42, "isotope": "17O", "quadrupole_coupling_size_MHz": 9.34, "highest_NQR_line_MHz": 2.71}, "N1": {"Vzz_1e21_V_per_m2": -10.9, "asymmetry": 0.03, "Vzz_axis": "at 69° to its shortest bond (to N)", "isotope": "14N", "quadrupole_coupling_size_MHz": 5.41, "highest_NQR_line_MHz": 4.09}, "N2": {"Vzz_1e21_V_per_m2": -11.2, "asymmetry": 0.06, "Vzz_axis": "at 70° to its shortest bond (to N)", "isotope": "14N", "quadrupole_coupling_size_MHz": 5.53, "highest_NQR_line_MHz": 4.23}}}, "ground_state": {"method": "r²SCAN+rVV10", "program": "dft", "energy_above_hull_meV_per_atom": 222, "magnetic_order": "none"}, "notes_on_the_results": {"notes": ["By Löwdin's projections, N1's p orbital along the axis of Vzz holds 1.58 electrons, and the two across it 1.07 each on average; N2's p orbital along the axis of Vzz holds 1.59 electrons, and the two across it 1.07 each on average. These counts move charge from anions to cations, so they compare only between sites with like neighbours, and to about 0.03 electron. In our tests such counts followed large changes of a gradient, but not always those of about 10%.", "Where the asymmetry is near 1, Vzz's sign and axis say little.", "The remaining notes are on the crystal's structure and ground state.", "Its volume ends 9% smaller than in the measured structure from which it began. The calculation leaves out thermal and zero-point expansion."]}, "run_times": {"this_property": ["r²SCAN+rVV10 single point with electric field gradients (78 atoms, 60 k-points): 24 s on 16 vCPUs (AMD EPYC).", "r²SCAN+rVV10 single point (78 atoms, 60 k-points): 47 s on 16 vCPUs (AMD EPYC).", "Together these used 19 vCPU-minutes."]}}